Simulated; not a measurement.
{"step": "Ta(CO)3* → Ta(CO)2* + CO*", "face": "TaSi₂(10-12)", "about": "Part of a network of reactions for the thermal atomic layer deposition of TaSi2 on itself. The slab was cut from the crystal at rev-vdW-DF2's lattice (a = 4.800, c = 6.586 Å), and is 7.6 Å thick, with its lowest 52% of atoms held and Si outermost. In rev-vdW-DF2 it had the lowest surface energy of 24 endings of 6 low-index faces that aren't polar, each in its smallest cell, at chemical potentials midway between those of the film's equilibria with its two neighbouring solids. In rev-vdW-DF2's tests of this slab with Cl, CO and an adatom, a finer k-mesh than the energies' moved an energy of adsorption by up to 0.009 eV (0.6%), a wider cell (where the site was the same) by 0.01 eV (0.7%), and more held layers by 0.06 eV (3.8%), where the percentages are of those energies' mean size.", "method": "Plane-wave PAW DFT in our DFT code. rev-vdW-DF2 made the structures and vibrations, from starts that learned potentials proposed, and r²SCAN+rVV10, optB88-vdW and RPBE are single points on those structures. optB88-vdW is close kin to rev-vdW-DF2, so their agreement shows little, and RPBE has no dispersion, so it binds large fragments too weakly. A star marks what is adsorbed. Each fragment is alone in its cell on a clean face, where a film that grows is crowded and rough. Energies are electronic, with no zero-point energy unless they say so. The slab is Ta27Si60, with its lowest 45 atoms held, in a cell of 1.53 nm² by 25 Å, with a dipole correction. Its k-mesh is 2×2 shifted for structures and 3×3 shifted for energies, which are extrapolated from a Gaussian smearing of 0.2 eV. Each energy had a search for lower electronic states. rev-vdW-DF2's also tested for a magnet, and the other methods have spin only where it found one. Wavenumbers are with the slab held still, so by the reduced mass the stretch of a bond to one of its atoms is too low, by up to about half where that atom is much the lighter. Reactants and products are each at their lowest found, and apart, from runs that aren't among those timed here. Atoms count as bonded within 1.22 times the sum of their covalent radii plus 0.1 Å, and hollows of different stacking aren't told apart.", "search": "The learned potential PET-MAD began 18 scans and 40 guesses with the bonds half made, and refined the lowest, which it also tried at 24 other places. Another learned potential climbed from 32 copies of the lowest tops. DFT tried 4 of the lowest paths, and a lower one may exist. Moves between sites and conformers are taken to be faster than the step. One calculator jumped between all these structures, which is the likely cause of any warning on its trajectory's energy.", "known_errors": ["Against 15 barriers of small molecules on Ru, Rh, Ir and NiAl, derived from measurements (three are those of functionals that match molecular beams, one of them RPBE), the mean absolute error was 0.41 eV (46% of the mean size) in rev-vdW-DF2, 0.50 (55%) in r²SCAN+rVV10, 0.35 (39%) in optB88-vdW and 0.16 (18%) in RPBE. On average rev-vdW-DF2 put the 7 from the gas 0.56 eV (77%) too low, the 5 splittings on the surface 0.29 eV (31%) too low and the 3 recombinations 0.28 eV (22%) too high. In rev-vdW-DF2, 29 differences between them of over 0.2 eV (0.87 on average) were 58% off, and 86% had the right sign. So rev-vdW-DF2 missed our pass mark (0.2 eV and 25%, with differences under 50% off and 85% right in sign). RPBE met it. Trends between faces are barely tested. No measured case had a halogen, a precursor or a large ligand, or was on Mo or a silicide.", "In all 26 whole reactions that were checked against tabulated enthalpies (of metal halides, carbonyls and RuO₄), all four methods put the way from the gaseous precursor to the film too far uphill, by a mean 1.6 to 1.9 eV a molecule (47% to 57% of the mean size). Their spread doesn't show this error, and how it's shared among the steps is unknown.", "A random 162 steps were searched again on PET-MAD alone, about three times as hard and from another seed. In rev-vdW-DF2 its top was over 0.1 eV lower (about 14% of a typical barrier) in 24, and that much higher in 11. Only 10 of the lower ones were converged saddles that lead to the products, and those were at most 0.5 eV lower.", "As a test of the program alone, VASP made r²SCAN+rVV10 single points on the same structures for 1099 steps of smaller fragments without spin. Its barriers differed from our DFT code's by a mean 0.004 eV (0.6% of their mean size), and by at most 0.03."], "outcome": "The top is a saddle that was converged on DFT's forces, with a negative curvature along its mode. DFT relaxations from its two sides gave the structures before and after it. Those could stop at 0.05 eV/Å, so either may be a shelf and no true minimum.", "top_above_the_reactants_eV": {"rev-vdW-DF2": 0.39, "r²SCAN+rVV10": 0.42, "optB88-vdW": 0.41, "RPBE": 0.47, "range": "0.08 eV, 19% of their mean size (0.03 eV without RPBE)"}, "reaction_energy_eV": {"rev-vdW-DF2": 0.03, "r²SCAN+rVV10": 0.0, "optB88-vdW": 0.06, "RPBE": 0.01, "range": "0.06 eV, of values near zero (0.06 eV without RPBE)", "signs": "too near zero to tell"}, "rates": {"about": "By transition-state theory, at kT/h over the highest in free energy of the top and the two sides, with no tunnelling, diffusion or count of equivalent paths. Where two fragments meet, a constant is per site, and is to be multiplied by both coverages. The adsorbate's atoms vibrate harmonically on a rigid slab, with imaginary modes and those under 50 cm⁻¹ raised to that, which understates the entropy of what is loosely bound.", "°C": [200, 300, 400], "forward": {"rev-vdW-DF2_zero_point_change_to_the_top_eV": -0.02, "rev-vdW-DF2_prefactor_over_the_top_at_300_°C_per_s": "2.0e+12", "log10_rate_constant_per_s": {"rev-vdW-DF2": [8.3, 9.0, 9.5], "r²SCAN+rVV10": [8.1, 8.8, 9.4], "optB88-vdW": [8.2, 8.9, 9.4], "RPBE": [7.5, 8.3, 8.9], "range": [0.8, 0.7, 0.6], "range_without_RPBE": [0.2, 0.2, 0.1]}}, "backward": {"rev-vdW-DF2_zero_point_change_to_the_top_eV": -0.01, "rev-vdW-DF2_prefactor_over_the_top_at_300_°C_per_s": "1.5e+12", "log10_rate_constant_per_s": {"rev-vdW-DF2": [8.5, 9.1, 9.6], "r²SCAN+rVV10": [7.8, 8.6, 9.1], "optB88-vdW": [8.5, 9.2, 9.6], "RPBE": [7.4, 8.3, 8.8], "range": [1.1, 0.9, 0.8], "range_without_RPBE": [0.7, 0.6, 0.5]}}}, "in_rev-vdW-DF2": {"apart": {"Ta(CO)3*": "Ta to 5 Si and 2 Ta", "Ta(CO)2*": "Ta to 5 Si and 2 Ta", "CO*": "C to 1 Ta"}, "along_the_path": {"before": {"eV_against_the_top_on_the_structures_mesh": -0.14, "parting_Ta1–C6_Å": 2.38, "bonded": "Ta to 5 Si and 2 Ta; C to 1 Ta"}, "top": {"eV_against_the_top_on_the_structures_mesh": 0.0, "parting_Ta1–C6_Å": 2.73, "bonded": "Ta to 5 Si and 2 Ta; C to 1 Ta"}, "after": {"eV_against_the_top_on_the_structures_mesh": -0.14, "parting_Ta1–C6_Å": 3.42, "bonded": "Ta to 5 Si and 2 Ta; C to 1 Ta"}}, "at_the_top": {"bonds_to_the_slab_Å": {"Ta1–Si(s)": [2.56, 2.66, 2.7, 2.71, 2.81], "Ta1–Ta(s)": [3.12, 3.32], "C6–Ta(s)": [2.08]}, "own_bonds_Å": {"Ta1–C2": 2.12, "C2–O3": 1.15, "Ta1–C4": 2.09, "C4–O5": 1.16, "Ta1–C6": 2.73, "C6–O7": 1.17}, "bader_charge_e": -0.04, "bader_charges_e": {"Ta1": 1.22, "C2": 0.76, "O3": -1.09, "C4": 0.7, "O5": -1.1, "C6": 0.58, "O7": -1.11}, "work_function_eV": {"clean": 4.94, "with_it": 5.1}, "d_band_centre_of_the_bonded_atoms_when_clean_eV": 0.62, "largest_move_of_a_slab_atom_Å": 0.33, "wavenumbers_cm-1": "100i 42 51 61 70 80 88 113 136 355 368 374 381 393 404 415 435 454 1823 1920 1971", "structure_Å": "Ta1 0.00 0.00 0.93; C2 -1.34 -0.50 2.49; O3 -2.07 -0.76 3.35; C4 1.43 -1.00 2.09; O5 2.21 -1.58 2.72; C6 0.50 2.64 1.41; O7 0.49 2.46 2.57; Si(s) -0.30 0.07 -1.61; Ta(s) 0.48 2.64 -0.67; Ta(s) -2.72 -0.87 -0.76; Si(s) 1.57 -1.50 -0.67; Si(s) 2.37 0.93 0.00; Si(s) -0.85 -2.51 -0.01; Si(s) -1.99 1.55 0.07"}}, "run_times": ["a search for a fragment's poses with the learned potential PET-MAD (94 atoms): 891 s on 16 vCPUs (Intel Xeon).", "a search for a step's saddles with the learned potential PET-MAD (94 atoms): 1,220 s on 16 vCPUs (AMD EPYC).", "rev-vdW-DF2 search for a saddle and its ends in our DFT code, with the learned potential PET-MAD choosing the steps, 2 runs (94 atoms): 1,131 to 1,153 s each on 16 vCPUs (AMD EPYC, Intel Xeon).", "rev-vdW-DF2 relaxation of a slab in our DFT code (87 atoms): 36 s on 16 vCPUs (AMD EPYC).", "rev-vdW-DF2 single point on a slab in our DFT code, with a search for lower electronic states, 3 runs (87 to 94 atoms): 24 to 435 s each on 16 vCPUs (AMD EPYC).", "r²SCAN+rVV10 single point on a slab in our DFT code, with a search for lower electronic states, 2 runs (87 to 94 atoms): 135 to 186 s each on 16 vCPUs (AMD EPYC).", "optB88-vdW single point on a slab in our DFT code, with a search for lower electronic states, 2 runs (87 to 94 atoms): 43 to 94 s each on 16 vCPUs (AMD EPYC).", "RPBE single point on a slab in our DFT code, with a search for lower electronic states, 2 runs (87 to 94 atoms): 48 to 266 s each on 16 vCPUs (AMD EPYC, Intel Xeon).", "searches for saddles and their ends with a learned potential, and not DFT (94 atoms): 45 s on one shared H100.", "rev-vdW-DF2 force constants of an adsorbate by finite differences in our DFT code, 2 runs (94 atoms): 549 to 704 s each on 16 vCPUs (AMD EPYC, Intel Xeon)."]}